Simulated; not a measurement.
{"formula": "CsAgThSe3", "space_group": "Cmcm", "property": "electric field gradients and quadrupole couplings", "method": {"name": "r²SCAN+rVV10", "program": "dft", "known_error": "In our tests on 74 crystals, 83 quadrupole couplings of various elements lay typically 10% from the measured ones, and within 25% four times in five, though small ones can be far off."}, "notes": ["The gradients are for atoms at rest. Vzz is the tensor's principal value of largest size. A coupling is the size of eQVzz/h, for the isotope's tabulated quadrupole moment Q (Stone, IAEA, INDC(NDS)-0833, 2021). A site's number counts its element's sites in the structure's order.", "Spin–orbit coupling is left out, which can move the gradients at and beside Th. In our tests it moved some heavy elements' by next to nothing, and Bi's in Bi₂Se₃ by over half.", "We haven't compared a gradient at Th with measurement, so the known error doesn't cover it.", "The remaining notes are on the crystal's structure and ground state.", "r²SCAN+rVV10 puts Cu's and Ag's filled d levels too high, so such a compound's gap is typically 0.6 to 1.1 eV too narrow, and can close."], "caution": "Some of these results are doubtful; see the notes after them.", "structure": {"cell": {"a": 4.327, "b": 15.587, "c": 11.078}, "sites": [["Cs", "4c", 0, 0.2554, 0.25], ["Ag", "4c", 0, 0.54, 0.25], ["Th", "4a", 0, 0, 0], ["Se", "4c", 0, 0.9387, 0.25], ["Se", "8f", 0, 0.3767, 0.5443]], "relaxed_in": "r²SCAN+rVV10", "starting_structure": "a guess, made by putting other elements into another crystal's structure, and relaxing or resizing it with learned potentials"}, "values": {"sites": {"Cs": {"Vzz_1e21_V_per_m2": 4.78, "asymmetry": 0.15, "Vzz_axis": "along a", "isotope": "133Cs", "quadrupole_coupling_size_MHz": 0.396, "highest_NQR_line_MHz": 0.085}, "Ag": {"Vzz_1e21_V_per_m2": -2.63, "asymmetry": 0.35}, "Th": {"Vzz_1e21_V_per_m2": 11.8, "asymmetry": 0.92, "isotope": "229Th", "quadrupole_coupling_size_MHz": 891, "highest_NQR_line_MHz": 239}, "Se1": {"Vzz_1e21_V_per_m2": -8.18, "asymmetry": 0.84}, "Se2": {"Vzz_1e21_V_per_m2": 12.1, "asymmetry": 0.07}}}, "ground_state": {"method": "r²SCAN+rVV10", "program": "dft", "energy_above_hull_meV_per_atom": 0, "magnetic_order": "none"}, "notes_on_the_results": {"notes": ["Where the asymmetry is near 1, Vzz's sign and axis say little."]}, "run_times": {"this_property": ["r²SCAN+rVV10 single point with electric field gradients (12 atoms, 120 k-points): 40 s on 4 vCPUs (Intel Xeon)."]}}